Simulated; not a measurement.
{"formula": "Ca2Pt4Zn3Al", "space_group": "P-4m2", "property": "relaxed structure and formation energy", "method": {"name": "r²SCAN", "program": "our DFT code", "known_error": "On alloys and other crystals with few anions or none in our tests, it missed measured formation enthalpies by 0.05 eV per atom and volumes by 1.5% on average. Its competing phases and elements may have used any of our builds. Put on one zero, their energies agreed within 0.13 meV per atom in nine of ten, but about one magnetic run in fifty ended in another state."}, "notes": ["A learned potential took the relaxation's first steps, and DFT finished it. No distortion of lower symmetry was looked for, except any that an order of spins or orbitals brings, so the crystal may be unstable against one.", "The values with spin–orbit coupling rest on a further run, with no atom moved. All the others leave it out. In our tests on six compounds, our DFT code and VASP differed by 0.01 eV per atom on average in the coupling's effect on the formation energy.", "The hull is built from a list of measured and predicted phases of these elements, in the same method. Most of those were relaxed by a learned potential and then loosely by DFT, which in a few left the potential's cell as it was.", "In our tests the cohesive energies of 22 transition metals missed by 0.4 eV per atom on average, and a compound carries its elements' errors in proportion.", "The states at the Fermi level are averaged over about 0.1 eV.", "A label such as Pt1 counts that element's sites, in the structure's order.", "The formation energy is relative to fcc Ca, fcc Pt, hcp Zn and fcc Al.", "Our list of phases has no other structure of this formula, so none was compared."], "values": {"formation_energy_eV_per_atom": -0.846, "energy_above_hull_meV_per_atom": 45, "cohesive_energy_eV_per_atom": 4.34, "band_gap_eV": 0.0, "states_at_fermi_level_per_eV_per_atom": 0.32, "unenhanced_sommerfeld_coefficient_mJ_per_K2_per_mol_of_atoms": 0.75, "density_g_per_cm3": 9.77, "volume_Å3_per_atom": 18.42, "magnetic_order": "none", "formation_energy_with_spin_orbit_eV_per_atom": -0.817, "band_gap_with_spin_orbit_eV": 0.0, "states_at_fermi_level_with_spin_orbit_per_eV_per_atom": 0.32, "dimensions_of_bonding": 3, "is_polar": false, "nearest_neighbours_Å": {"Pt–Zn": 2.48, "Pt–Al": 2.52, "Ca–Zn": 3.14}, "neighbours": {"Ca": "6 Zn (4 at 3.14 and 2 at 3.48 Å), 8 Pt (4 at 3.25 and 4 at 3.28 Å) and 2 Al at 3.48 Å", "Pt1 and Pt2": "4 Zn at 2.52 Å, 4 Pt at 2.94 Å and 4 Ca at 3.28 Å [distorted cuboctahedron]", "Pt3": "3 Zn (1 at 2.48 and 2 at 2.52 Å), 2 Al at 2.52 Å and 4 Ca at 3.25 Å", "Zn1": "4 Pt at 2.52 Å, 4 Al at 2.94 Å and 4 Ca at 3.48 Å [distorted cuboctahedron]", "Zn2": "5 Pt (1 at 2.48 and 4 at 2.52 Å) and 4 Ca at 3.14 Å", "Al": "4 Pt at 2.52 Å, 4 Zn at 2.94 Å and 4 Ca at 3.48 Å [distorted cuboctahedron]"}, "lowest_mixture_of_other_formulas": [{"formula": "CaPt2Zn3", "space_group": "P6/mmm", "share_of_atoms": 0.6, "formation_energy_eV_per_atom": -0.729, "structure_is_by_analogy": true}, {"formula": "CaPt2Al", "space_group": "R-3m", "share_of_atoms": 0.4, "formation_energy_eV_per_atom": -1.134, "structure_is_from": "our own calculations"}], "energy_above_that_mixture_meV_per_atom": 45}, "structure": {"cell": {"a": 4.158, "c": 10.65}, "sites": [["Ca", "2g", 0, 0.5, 0.2377], ["Pt", "1a", 0, 0, 0], ["Pt", "1b", 0.5, 0.5, 0], ["Pt", "2g", 0, 0.5, 0.633], ["Zn", "1c", 0.5, 0.5, 0.5], ["Zn", "2g", 0, 0.5, 0.8659], ["Al", "1d", 0, 0, 0.5]], "relaxed_in": "r²SCAN", "before_relaxation": {"source": "a calculated one from the Alexandria database", "space_group": "P-4m2", "cell": {"a": 4.16, "c": 10.912}, "sites": [["Ca", "2g", 0, 0.5, 0.2387], ["Pt", "1a", 0, 0, 0], ["Pt", "1b", 0.5, 0.5, 0], ["Pt", "2g", 0, 0.5, 0.6345], ["Zn", "1c", 0.5, 0.5, 0.5], ["Zn", "2g", 0, 0.5, 0.864], ["Al", "1d", 0, 0, 0.5]]}}, "notes_on_the_results": {"notes": ["No lower state came from starting with parallel spins."]}, "run_times": {"relaxation_and_ground_state": ["The learned potential PET-MAD, first guess at the structure, which DFT may not use (10 atoms): 12 s on 4 vCPUs (AMD EPYC).", "Our DFT code, r²SCAN single point, 5 runs (10 atoms): from 11 s (196 k-points, light settings) to 22 s (196 k-points, spin-polarised, light settings) on 4 vCPUs (AMD EPYC), summing to 82 s.", "Our DFT code, r²SCAN relaxation (10 atoms, 196 k-points, 5 steps): 20 s on 4 vCPUs (AMD EPYC).", "Our DFT code, r²SCAN relaxation (10 atoms, 486 k-points, 5 steps): 14 s on 16 vCPUs (AMD EPYC).", "Our DFT code, r²SCAN single point with band energies (10 atoms, 256 k-points, bands at 126 k-points): 12 s on 16 vCPUs (AMD EPYC).", "Our DFT code, r²SCAN single point with density of states (10 atoms, 147 k-points, 1,176-point k-mesh for the density of states): 35 s on 4 vCPUs (AMD EPYC).", "Our DFT code, r²SCAN+SOC single point with density of states (10 atoms, 147 k-points, 1,176-point k-mesh for the density of states): 35 s on 16 vCPUs (AMD EPYC).", "Together these used 26 vCPU-minutes."]}}